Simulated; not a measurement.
{"formula": "K2HgHCl5", "space_group": "Cmc2_1", "property": "Bader charges", "method": {"name": "r²SCAN+rVV10, with Bader's analysis of the density", "program": "our DFT code", "known_error": "In our tests on over 100 crystals, our DFT code's and VASP's mean charges of an element differed by 0.01 e in the median, and by about 0.3 e at most, in perchlorates, where our DFT code's match a calculation with all the electrons."}, "notes": ["Sites are numbered by element in the order of the structure's list, and are given only where an element's atoms differ by 0.05 e or more.", "A Bader charge is not an oxidation state: in a salt it's usually smaller, and in an alloy it also counts how the atoms share the space.", "Our own script averages the atoms' charges, and gives any maximum of the density on a bond between two like atoms of a non-metal or metalloid to those atoms.", "The values leave out spin–orbit coupling.", "The remaining notes are on the crystal's structure and ground state.", "The gap of a halide in r²SCAN+rVV10 is typically 25 to 35% too narrow, by our tests."], "structure": {"cell": {"a": 4.296, "b": 16.373, "c": 12.777}, "sites": [["K", "4a", 0, 0.1274, 0], ["K", "4a", 0, 0.1305, 0.3393], ["Hg", "4a", 0, 0.1702, 0.6529], ["H", "4a", 0, 0.4281, 0.3523], ["Cl", "4a", 0, 0.0237, 0.6659], ["Cl", "4a", 0, 0.3146, 0.0088], ["Cl", "4a", 0, 0.3208, 0.6676], ["Cl", "4a", 0, 0.3205, 0.3175], ["Cl", "4a", 0, 0.4992, 0.4107]], "relaxed_in": "r²SCAN+rVV10", "starting_structure": "a calculated one from the Alexandria database"}, "values": {"mean_charges_e": {"K": 0.86, "Hg": 0.93, "H": 0.4, "Cl": -0.61}, "charges_of_unlike_sites_e": {"Cl1": -0.56, "Cl2": -0.69, "Cl3": -0.62, "Cl4": -0.67, "Cl5": -0.52}, "mean_basin_volumes_Å3": {"K": 20.3, "Hg": 21.3, "H": 2.8, "Cl": 32.0}}, "ground_state": {"method": "r²SCAN+rVV10", "program": "our DFT code", "energy_above_hull_meV_per_atom": 22, "magnetic_order": "none"}, "run_times": {"this_property": ["Our DFT code, r²SCAN+rVV10 single point with Bader charges (18 atoms, 96 k-points): 20 s on 16 vCPUs (Intel Xeon)."]}}